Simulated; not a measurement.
{"formula": "YbRu2", "space_group": "P6_3/mmc", "property": "plasma frequency and Fermi velocity", "method": {"name": "r²SCAN", "program": "The DFT code and BoltzTraP2 26.3.1", "known_error": "In our tests on 28 metals, its plasma frequencies missed the measured ones by 13% in the median and were mostly too high, most of all in the magnets Fe and FeSn, at 1.7 and 2.6 times the measured."}, "notes": ["BoltzTraP2 interpolated the bands from 3744 irreducible k-points. The sums over the Fermi surface are at 300 K, without spin–orbit coupling. The plasma frequency is Drude's, unscreened. All electrons are taken to have one mean free path λ, which isn't calculated. Correlations that make electrons heavier are left out.", "These are the figures of the magnetic order that is given, and can change much with that order.", "The remaining notes are on the crystal's structure and ground state.", "One compound that might be among its lowest competing phases, Yb₇Ru₃ (structure by analogy, space group Pnma, with 40 atoms in its primitive cell), went uncalculated, so the energy above the hull may be too low.", "r²SCAN binds trivalent Yb too weakly, by about 0.6 eV for each Yb atom beyond its usual error, and divalent YbCl₂ by 0.4, in our tests against measurement. It also puts Yb's filled 4f levels too high, which narrows the gap of a compound of divalent Yb or closes it."], "caution": "The crystal's structure or ground state is in some doubt; see the notes after the results.", "values": {"plasma_frequency_eV": 3.35, "rms_fermi_velocity_1e5_m_per_s": 2.04, "resistivity_times_mean_free_path_1e-16_ohm_m2": 11.9, "lowest_plasma_frequency_eV": 3.28, "highest_plasma_frequency_eV": 3.49, "resistivity_times_mean_free_path_along_best_axis_1e-16_ohm_m2": 10.4, "resistivity_times_mean_free_path_along_worst_axis_1e-16_ohm_m2": 12.8, "spin_polarisation_of_current_percent": 42}, "structure": {"cell": {"a": 5.215, "c": 8.784}, "sites": [["Yb", "4f", "1/3", "2/3", 0.0661], ["Ru", "2a", 0, 0, 0], ["Ru", "6h", 0.8287, 0.6574, 0.25]], "relaxed_in": "r²SCAN", "starting_structure": "a calculated one from the Materials Project"}, "ground_state": {"method": "r²SCAN", "program": "dft", "energy_above_hull_meV_per_atom": 0, "magnetic_order": "ferromagnetic", "kind_of_order_is_decided_in_this_method": false}, "notes_on_the_results": {"notes": ["The plasma frequency is 3.28 eV in the ab plane and 3.49 along c, with a root mean square of 3.35.", "The resistivity times λ is 12.8 × 10⁻¹⁶ Ω m² in the ab plane and 10.4 along c, with a harmonic mean of 11.9.", "The mean plasma frequency is 2.82 eV for the majority spin and 1.81 eV for the minority spin, which add in squares. In these sums the two spins have 0.50 and 1.29 states per eV and atom, with root-mean-square velocities of 3.25 and 1.30 × 10⁵ m/s. With one relaxation time, the current's spin polarisation is 42%, in favour of the majority spin.", "The remaining notes are on the crystal's structure and ground state.", "Learned potentials relaxed some other structures of this formula and put them higher, and DFT didn't calculate them, so one may still be lower.", "The magnetic order is undecided, since the lowest states are too close to rank with confidence. DFT often gives a metal weak moments that the real one lacks, so this one's may not be real.", "Spin–orbit coupling takes the ground state's density of states at the Fermi level from 1.71 to 2.35 per eV per atom. So large a change may come from a sharp peak, and is then unreliable."]}, "run_times": {"this_property": ["r²SCAN single point with band energies, 32 runs (12 atoms, 600 k-points, spin-polarised): from 1.7 min (bands at 105 k-points) to 3.2 min (bands at 264 k-points) on 16 vCPUs (AMD EPYC), summing to 74 min.", "BoltzTraP2, band interpolation and Boltzmann transport, 5 runs (12 atoms, 41 bands): from 12 s (48 irreducible k-points) to 49 s (1,320 irreducible k-points) on 4 vCPUs (AMD EPYC), summing to 1.9 min.", "BoltzTraP2, band interpolation and Boltzmann transport (12 atoms, 41 bands, 3,744 irreducible k-points): 2.0 min on 32 vCPUs (Intel Xeon).", "Together these used 21 vCPU-hours."]}}